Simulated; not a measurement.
{"formula": "Li2ZrCl6", "space_group": "P-31c", "property": "band gap", "method": {"name": "HSE06, without phonons or spin–orbit coupling, but for the values that name the coupling", "program": "dft"}, "structure": {"cell": {"a": 6.308, "c": 11.664}, "sites": [["Li", "2a", 0, 0, 0.25], ["Li", "2c", "1/3", "2/3", 0.25], ["Zr", "2d", "2/3", "1/3", 0.25], ["Cl", "12i", 0.0094, 0.3423, 0.6304]], "relaxed_in": "r²SCAN+rVV10", "starting_structure": "a guess, made by putting other elements into another crystal's structure, and relaxing or resizing it with learned potentials"}, "values": {"band_gap_eV": 4.83, "gap_type": "indirect", "valence_top_at": "Γ", "conduction_bottom_at": "M", "least_direct_gap_eV": 4.93, "least_direct_gap_at": "Γ", "band_gap_with_spin_orbit_eV": 4.81}, "ground_state": {"method": "r²SCAN+rVV10", "program": "dft", "energy_above_hull_meV_per_atom": 0, "band_gap_eV": 3.94, "magnetic_order": "none"}, "notes_on_the_results": {"notes": ["The gap with spin–orbit coupling is HSE06's, less the 0.02 eV that the coupling takes from the gap in r²SCAN on this structure.", "The remaining notes are on the crystal's structure and ground state.", "An estimate puts this formula's other structure higher. It rests on a stored DFT result in the DFT code's r²SCAN, shifted by a fit to the scale of the DFT code's r²SCAN+rVV10. Only the shift depends on a structure that a learned potential relaxed."], "on_the_method": {"known_error": "In our tests on ten ionic halides to which it gave 4 to 6 eV, HSE06 was 1.1 to 2.6 eV narrower than the measured band gap."}}, "run_times": {"this_property": ["HSE06 single point with band energies (18 atoms, 18 k-points, bands at 2 k-points): 20 s on 16 vCPUs (Intel Xeon).", "r²SCAN single point, 2 runs (18 atoms): 13 s (32 k-points) and 27 s (144 k-points) on 4 vCPUs (Intel Xeon).", "r²SCAN single point with band energies (18 atoms, 32 k-points, bands at 38 k-points): 8 s on 16 vCPUs (Intel Xeon).", "r²SCAN single point with band energies (18 atoms, 32 k-points, bands at 22 k-points): 23 s on 4 vCPUs (Intel Xeon).", "r²SCAN+SOC single point with band energies (18 atoms, 32 k-points, with a search for the band edges over many further k-points): 14 s on 16 vCPUs (Intel Xeon).", "Together these used 15 vCPU-minutes.", "Of these, the runs added for a study of the band edges with spin–orbit coupling (methods run: r²SCAN, r²SCAN+SOC) used 10 vCPU-minutes.", "A calculation may also rest on runs that weren't added for it."]}}